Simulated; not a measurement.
{"formula": "V6Mn5Ge", "space_group": "Immm", "property": "electric field gradients and quadrupole couplings", "method": {"name": "r²SCAN", "program": "dft", "known_error": "In our tests on 74 crystals, none a known magnet or with a U, 83 quadrupole couplings lay typically 10% from the measured ones, but small ones can be far off, and in four salts with nearly degenerate d orbitals Fe's Mössbauer splittings were mostly 1.6 to 3 times too large."}, "notes": ["The gradients are for atoms at rest. Vzz is the tensor's principal value of largest size. A coupling is the size of eQVzz/h, for the isotope's tabulated quadrupole moment Q (Stone, IAEA, INDC(NDS)-0833, 2021). A site's number counts its element's sites in the structure's order.", "The gradients are those of the magnetic state, whose order, uneven filling of the orbitals or slight distortion can give a site a gradient or an asymmetry that the structure's symmetry forbids. Where it makes a site's atoms differ, the largest is given. An NQR line leaves out the hyperfine field of that order, which would split it.", "The remaining notes are on the crystal's structure and ground state.", "r²SCAN can give a metal moments that are too large, or that the real one lacks, and can choose the wrong order.", "r²SCAN's large moments on V made several metals' volumes over 5% too large in our tests."], "caution": "Some of these results are doubtful; see the notes after them.", "values": {"sites": {"V1": {"Vzz_1e21_V_per_m2": -0.95, "asymmetry": 0.69, "Vzz_axis": "along c", "isotope": "51V", "quadrupole_coupling_size_MHz": 1.19, "highest_NQR_line_MHz": 0.243}, "V2": {"Vzz_1e21_V_per_m2": 1.26, "asymmetry": 0.11, "Vzz_axis": "along its bonds to Ge and Mn", "isotope": "51V", "quadrupole_coupling_size_MHz": 1.58, "highest_NQR_line_MHz": 0.339}, "Mn1": {"Vzz_1e21_V_per_m2": 1.61, "asymmetry": 0.51, "isotope": "55Mn", "quadrupole_coupling_size_MHz": 12.9, "highest_NQR_line_MHz": 3.69}, "Mn2": {"Vzz_1e21_V_per_m2": 0.15, "asymmetry": 0.76, "isotope": "55Mn", "quadrupole_coupling_size_MHz": 1.23, "highest_NQR_line_MHz": 0.339}, "Mn3": {"Vzz_1e21_V_per_m2": -0.93, "asymmetry": 0.35, "isotope": "55Mn", "quadrupole_coupling_size_MHz": 7.39, "highest_NQR_line_MHz": 2.17}, "Ge": {"Vzz_1e21_V_per_m2": null}}}, "structure": {"cell": {"a": 4.243, "b": 6.039, "c": 12.777}, "sites": [["V", "4g", 0, 0.2429, 0], ["V", "8l", 0, 0.2526, 0.3317], ["Mn", "2b", 0, 0.5, 0.5], ["Mn", "4i", 0, 0, 0.1675], ["Mn", "4j", 0.5, 0, 0.3346], ["Ge", "2c", 0.5, 0.5, 0]], "relaxed_in": "r²SCAN", "starting_structure": "a calculated one from the Alexandria database"}, "ground_state": {"method": "r²SCAN", "program": "dft", "energy_above_hull_meV_per_atom": 39, "magnetic_order": "ferrimagnetic"}, "notes_on_the_results": {"notes": ["In 10²¹ V/m², Vzz comes out as −0.15 (asymmetry 0.21) at Ge. That isn't given as a value, since it changes much with the k-points.", "By Löwdin's projections, V1's d orbitals hold 3.97 electrons, and dxy + dx²−y² − (dxz + dyz)/2 − dz² is 0.00, with z along the axis of Vzz; V2's d orbitals hold 3.93 electrons, and dxy + dx²−y² − (dxz + dyz)/2 − dz² is +0.02, with z along the axis of Vzz. These counts move charge from anions to cations, so they compare only between sites with like neighbours, and to about 0.03 electron. A positive imbalance makes Vzz more positive, but uneven p orbitals, which aren't counted, often outweigh it.", "At Mn1, Mn2 and Mn3, a coarser mesh of k-points may change the gradient by up to a quarter, or by 0.04 × 10²¹ V/m² where it is small."]}, "run_times": {"this_property": ["r²SCAN single point with electric field gradients, 2 runs (12 atoms, spin-polarised): 49 s (540 k-points) and 93 s (1,125 k-points) on 16 vCPUs (Intel Xeon).", "r²SCAN single point (12 atoms, 540 k-points, spin-polarised): 23 s on 16 vCPUs (AMD EPYC).", "Together these used 44 vCPU-minutes."]}}